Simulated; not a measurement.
{"formula": "EuZn2Si2", "space_group": "I4/mmm", "property": "magnetic ordering temperature, exchange couplings and magnons", "method": {"name": "r²SCAN+U (U = 5.4 eV on Eu) linear response, with a classical Monte Carlo", "program": "The DFT code and UppASD 6.0.2"}, "notes": ["These values belong to the calculated collinear order, which may well not be the real one, and another order would have others.", "The spins are turned slightly, with all the electrons free to relax, and the energy is mapped on E = −Σ J e·e over pairs of unit vectors, so a positive J favours parallel spins.", "The model leaves out anisotropy, which can hold a collinear order against a small gain.", "The Curie–Weiss temperature is much rougher than an ordering temperature, and can have the wrong sign where couplings compete.", "A coupling's neighbours are the number of such pairs that an atom of its first site has, on average.", "The remaining notes are on the crystal's structure and ground state.", "r²SCAN puts Eu's filled 4f levels too high, which narrows the gap of a compound of divalent Eu or closes it, and its volume can be 5% too small.", "r²SCAN can choose the wrong magnetic order in a metal."], "caution": "Some of these results are doubtful; see the notes after them.", "structure": {"cell": {"a": 4.236, "c": 10.128}, "sites": [["Eu", "2a", 0, 0, 0], ["Zn", "4d", 0, 0.5, 0.25], ["Si", "4e", 0, 0, 0.3835]], "relaxed_in": "r²SCAN", "starting_structure": "a calculated one from the Materials Project"}, "values": {"curie_temperature_K": null, "mean_field_temperature_K": null, "curie_weiss_temperature_K": 11, "model_keeps_the_order": false, "magnon_bandwidth_meV": null, "mean_spins_with_what_they_induce_μB": {"Eu": 7.01}, "chief_couplings": [{"pair": "Eu–Eu", "distance_Å": 4.24, "neighbours": 4, "J_meV": 0.6}, {"pair": "Eu–Eu", "distance_Å": 5.88, "neighbours": 8, "J_meV": 0.55}, {"pair": "Eu–Eu", "distance_Å": 5.99, "neighbours": 4, "J_meV": -1.0}, {"pair": "Eu–Eu", "distance_Å": 8.4, "neighbours": 16, "J_meV": 0.12}, {"pair": "Eu–Eu", "distance_Å": 9.47, "neighbours": 8, "J_meV": -0.11}, {"pair": "Eu–Eu", "distance_Å": 10.32, "neighbours": 8, "J_meV": -0.13}]}, "ground_state": {"method": "r²SCAN", "program": "dft", "energy_above_hull_meV_per_atom": 0, "magnetic_order": "ferromagnetic"}, "notes_on_the_results": {"notes": ["Europium's couplings are weak, so they can be sensitive to the PAW data, to the U, and to the orbitals on which that acts, which here are orthogonalised pseudo-atomic ones.", "In this calculation it is a metal.", "All of one atom's couplings add up to: Eu +2.97 meV. The model fades them out between 12 and 24 Å, and each sum is of the faded ones, though the chief couplings are given whole.", "Cooled in UppASD, the model ends in a spiral with a period of about 16 Å, 1.6 meV per spin below this order. That gain is 51.6% of the cooled state's energy. In that state the Eu–Eu pairs at 5.99 Å that are parallel in this order have a mean cosine of −0.14, and the Eu–Eu pairs at 8.40 Å that are parallel in this order have a mean cosine of −0.09.", "In a classical Monte Carlo (UppASD) the cooled state orders at 16 K, against 23 K in mean field. Since that state isn't the collinear order that was calculated, neither of its temperatures is given as a value. Couplings from small turns may not hold so far from the calculated order, so they suggest only that turning some spins would lower it.", "The response is on a k-mesh of 1,125 points, with a smearing of 0.1 eV.", "A metal's distant couplings converge slowly. In our test on 142 metals of up to 16 atoms, by the force theorem, a k-mesh 1.5 times as fine, with the couplings faded out by 36 Å, changed the mean-field temperature by a median 1%. It changed those stiffnesses and magnon speeds that we would give as values by a median 3%, and one in ten by over 14%, and it reversed the order's stability against small turns in 9 of the metals.", "The remaining notes are on the crystal's structure and ground state.", "Learned potentials relaxed some other structures of this formula and put them higher, and DFT didn't calculate them, so one may still be lower."]}, "run_times": {"this_property": ["r²SCAN+U single point (5 atoms, 200 k-points, spin-polarised, light settings): 7 s on 4 vCPUs (AMD EPYC).", "r²SCAN+U single point with exchange couplings (5 atoms, 1,125 k-points, spin-polarised): 9.1 min on 8 vCPUs (Intel Xeon).", "UppASD, classical Heisenberg Monte Carlo temperature scan with the model's ground state (1 spin and 324 couplings per cell, supercells of some thousands of spins): 4.3 min on 2 vCPUs (AMD EPYC).", "Together these used 82 vCPU-minutes."]}}